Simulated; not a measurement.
{"formula": "GaAl3P4", "space_group": "P-43m", "property": "a dopant's or impurity's charge states, levels and formation energy", "of": {"defect": "Pb on Al's site"}, "series": ["Guests on Al's site in GaAl3P4 (P-43m)", "Pb on Al's site in different crystals"], "results": {"r²SCAN": {"method": {"name": "r²SCAN supercell at one k-point, searched from several starting structures in PBEsol, corrected for its size, and set against HSE06's band edges, with the energies of the states that are stable or nearly so from a larger supercell of 96 atoms", "program": "VASP 6.6.1 for the supercells and the alignment of the band edges, and our DFT code for the host's permittivities, gap in HSE06 and competing phases, with our own scripts for the search, the relaxations and the size correction", "known_error": "As it's run here, 16 levels of single donors were 0.12 eV from measured ones on average, or 39% of their mean depth. It gave no value for 4 more, which may be the harder ones. The tests of the method as it's run here weren't blind: the calculation, and our rules for which values count, were refined after results on those cases had been seen, though nothing was fitted to them. With earlier builds and no larger supercell, a blind test missed our pass mark on 20 donors, whose depths were 0.15 eV from measured ones on average (75% of the mean depth). Formation energies were checked only for 8 interstitial 3d metals in Si, and were 0.43 eV (16%) from measured ones on average, and mostly too low.", "formation_energies": "They are VASP's, all raised by 0.02 eV, which is our DFT code's difference from it on single points at a charge of +1, each with its own elements. That is because VASP's PAW files here are lighter."}, "values": {"host_band_gap_in_HSE06_eV": 2.31, "stable_charges": [1, 0], "further_charges_may_be_stable": true, "transition_levels": [{"charges": "+1/0", "above_valence_band_eV": null, "below_conduction_band_eV": null}], "formation_energy_with_fermi_level_at_valence_band_top_eV": {"+1": -0.26, "0": null, "-1": 3.82}, "formation_energy_with_fermi_level_in_mid_gap_eV": 0.89, "growth_for_these_energies": {"favours_the_defect": "most", "chemical_potentials_from_elements_at_0_K_eV": {"Pb": -0.04, "Al": -1.44}, "in_equilibrium_with": ["solid Pb₃P₂ from Alexandria", "solid PbP₇ from the Materials Project", "solid AlP from the Materials Project"]}, "unpaired_electrons": {"+1": 0, "0": 1}}, "bader_charges": {"method": "Bader's partition of r²SCAN's density in our DFT code, on VASP's structures and spins, in units of e. They are usually much smaller than formal charges.", "by_the_cell's_charge": {"+1": {"guest": 0.75, "atom_that_it_replaces": 2.21, "nearest_neighbours": [{"element": "P", "count": 4, "mean_charge": -1.4, "in_the_perfect_crystal": -1.89}]}}}, "second_code": {"method": "Our DFT code repeated the stable states in r²SCAN as single points on VASP's structures and spins, with its own PAW files and its own energies of the elements. It then searched each for a lower electronic state, with the spin free and the atoms held. The structures, the band edges, any change in a larger supercell and any hydrogen-like estimate are taken from the first calculation, so those aren't checked. For a localised carrier only the closed shell at its structure was repeated, since its energy is taken from that.", "formation_energy_from_the_elements_in_mid_gap": {"VASP_eV": 2.28, "dft_eV": 2.3, "difference_as_percent": 0.8}, "search_by_charge": {"+1": "It found no state more than 0.05 eV lower."}}}, "HSE06": {"method": {"name": "HSE06 supercell at one k-point, with the atoms relaxed from where r²SCAN left them after a search in PBEsol, and corrected for its size, with r²SCAN's changes of energy in a larger supercell of 96 atoms", "program": "Our DFT code, after the semilocal runs in VASP 6.6.1, with our own scripts for the search, the relaxations and the size correction", "known_error": "As it's run here, 19 levels of single donors were 0.10 eV from measured ones on average, or 32% of their mean depth. It gave no value for 1 more, which may be the harder ones. The tests of the method as it's run here weren't blind: the calculation, and our rules for which values count, were refined after results on those cases had been seen, though nothing was fitted to them. With an earlier build of VASP, no larger supercell and the atoms held, a blind test missed our pass mark on 20 donors, whose depths were 0.13 eV from measured ones on average (59% of the mean depth)."}, "values": {"host_band_gap_eV": 2.31, "stable_charges": [1, 0, -1], "further_charges_may_be_stable": true, "transition_levels": [{"charges": "+1/0", "above_valence_band_eV": 1.88, "below_conduction_band_eV": 0.42}, {"charges": "0/-1", "above_valence_band_eV": 2.26, "below_conduction_band_eV": 0.04}], "capture_of_a_carrier": {"charge_before": 0, "captures": "hole", "zero_phonon_line_eV": 1.88, "relaxation_energy_eV": 0.26, "mean_phonon_energy_meV": 40, "huang_rhys_factor": 6.5, "classical_barrier_to_nonradiative_capture_eV": 2.5, "emission_peak_if_radiative_eV": 1.62, "emission_width_at_300_K_eV": 0.3}}}, "DD-RSH-CAM": {"method": {"name": "DD-RSH-CAM supercell at one k-point, with the atoms relaxed from where r²SCAN left them after a search in PBEsol, and corrected for its size, with r²SCAN's changes of energy in a larger supercell of 96 atoms", "program": "Our DFT code, after the semilocal runs in VASP 6.6.1, with our own scripts for the search, the relaxations and the size correction", "known_error": "As it's run here, 20 levels of single donors were 0.15 eV from measured ones on average, or 50% of their mean depth, and mostly too deep. The tests of the method as it's run here weren't blind: the calculation, and our rules for which values count, were refined after results on those cases had been seen, though nothing was fitted to them. With an earlier build of VASP, no larger supercell and the atoms held, a blind test missed our pass mark on 17 donors, whose depths were 0.19 eV from measured ones on average (79% of the mean depth)."}, "values": {"host_band_gap_eV": 2.46, "stable_charges": [1, 0, -1], "further_charges_may_be_stable": true, "transition_levels": [{"charges": "+1/0", "above_valence_band_eV": 2.02, "below_conduction_band_eV": 0.44}, {"charges": "0/-1", "above_valence_band_eV": 2.39, "below_conduction_band_eV": 0.07}], "capture_of_a_carrier": {"charge_before": 0, "captures": "hole", "zero_phonon_line_eV": 2.02, "relaxation_energy_eV": 0.25, "mean_phonon_energy_meV": 39, "huang_rhys_factor": 6.4, "classical_barrier_to_nonradiative_capture_eV": 3.14, "emission_peak_if_radiative_eV": 1.77, "emission_width_at_300_K_eV": 0.29}}}}, "agreement": "The functionals r²SCAN, HSE06 and DD-RSH-CAM agree that this defect can turn positive (a donor level), but not on whether it can also turn negative (an acceptor level): in r²SCAN it is stable at a charge of +1 and 0; in HSE06 and DD-RSH-CAM at +1, 0 and −1. A level counts here however deep it is, and needn't dope the crystal. Further charges may be stable in each. Of the levels that can be compared, (+1/0) differs most: HSE06 and DD-RSH-CAM put it 81% and 82% of the way up their gaps, and differ by 1% of the gap. Levels that aren't settled in r²SCAN are left out of this comparison, and may differ more. These results aren't independent: the hybrids start from r²SCAN's structures and spins, or from each other's, and try no other charge, and r²SCAN takes HSE06's band edges.", "formation_energy_from_the_elements_in_mid_gap": {"about": "The guest comes from its element at 0 K, and any atom that it replaces returns to its own, so no compound limits their chemical potentials. The Fermi level is in the middle of HSE06's gap, and each method has its own lowest charge there. The elements have r²SCAN's structures and magnetic orders in each method, but for weak moments and moves worth under 0.05 eV, and any change that r²SCAN found in a larger supercell is added in each. Unless it's noted otherwise, the r²SCAN and rev-vdW-DF2 values are VASP's, shifted by our DFT code's difference from it on single points in r²SCAN. The HSE06 value comes from the same code and supercells as its levels, with no dispersion forces. The rev-vdW-DF2 value comes from single points in VASP on r²SCAN's structures and spins, at each charge within 0.5 eV of the lowest in r²SCAN. HSE06's and rev-vdW-DF2's formation energies haven't been checked against measurements.", "r²SCAN": {"program": "VASP, shifted towards our DFT code", "charge": 1, "energy_eV": 2.3}, "HSE06": {"program": "our DFT code", "charge": 1, "energy_eV": 2.37, "by_charge_with_fermi_level_at_valence_band_top_eV": {"+1": 1.21, "0": 3.1, "−1": 5.36}}, "rev-vdW-DF2": {"program": "VASP, shifted towards our DFT code", "charge": 1, "energy_eV": 2.43}, "agreement": {"on_the_sign": "they agree", "spread_eV": 0.13, "spread_as_percent_of_the_mean_size": 5}}, "explaining_quantities": {"about": "These are for the first supercell, and the charges that came out stable, except those whose energy is only an estimate. Each functional relaxes from the last one's structure, and stops once it's predicted to gain under 8 meV more (16 in r²SCAN, after its first step), so distances may be a few hundredths of an Å off its own minimum, or still the last one's. One k-point can split bonds that should be equal, by as much as 6% for a soft centre in a narrow gap, and so a splitting of that size doesn't show a real distortion. A guest's move off its site may be false too. Orbitals are Kohn–Sham ones at the supercell's one k-point, which misses the band edges, and count from that functional's own valence-band top with no correction for the cell's charge, so they aren't transition levels. The nearest atoms needn't all be bonded.", "host_band_edges_on_r²SCAN's_structure_with_the_mean_potentials_aligned": {"r²SCAN": {"valence_band_top_eV": 0.0, "conduction_band_bottom_eV": 1.94}, "HSE06": {"valence_band_top_eV": -0.29, "conduction_band_bottom_eV": 2.02}}, "host_static_permittivity_in_r²SCAN_principal_values": [10.0, 10.0, 10.0], "r²SCAN": {"moments_and_shares": "within VASP's atomic spheres", "nearest_atoms_of_the_replaced_atom_Å": {"P": [2.37, 2.37, 2.37, 2.37]}, "by_charge": {"+1": {"no_atom_moved_in_this_functional": true, "nearest_atoms_Å": {"P": [2.58, 2.58, 2.58, 2.58]}, "guest_off_its_site_Å": 0.01, "largest_move_of_a_host_atom_Å": 0.22, "the_cell's_moment_μB": 0, "highest_filled_orbital": {"eV": -0.57, "percent_on_the_guest": 2}, "lowest_empty_orbital": {"eV": 1.76, "percent_on_the_guest": 29}}, "0": {"is_settled": false, "nearest_atoms_Å": {"P": [2.64, 2.64, 2.65, 2.65]}, "guest_off_its_site_Å": 0.01, "largest_move_of_a_host_atom_Å": 0.28, "percent_of_the_trapped_carrier_on_the_guest": 28}}}, "HSE06": {"moments_and_shares": "Hirshfeld's and Voronoi's, in our DFT code", "nearest_atoms_of_the_replaced_atom_Å": {"P": [2.37, 2.37, 2.37, 2.37]}, "by_charge": {"+1": {"nearest_atoms_Å": {"P": [2.56, 2.56, 2.56, 2.56]}, "guest_off_its_site_Å": 0.0, "largest_move_of_a_host_atom_Å": 0.19, "the_cell's_moment_μB": 0, "highest_filled_orbital": {"eV": -0.61, "percent_on_the_guest": 1}, "lowest_empty_orbital": {"eV": 2.31, "percent_on_the_guest": 14}}, "0": {"no_atom_moved_in_this_functional": true, "nearest_atoms_Å": {"P": [2.64, 2.64, 2.65, 2.65]}, "guest_off_its_site_Å": 0.01, "largest_move_of_a_host_atom_Å": 0.28, "the_cell's_moment_μB": 1, "moment_on_the_guest_μB": 0.13, "highest_filled_orbital": {"eV": 1.71, "percent_on_the_guest": 16}, "lowest_empty_orbital": {"eV": 2.37, "percent_on_the_guest": 13}}, "-1": {"no_atom_moved_in_this_functional": true, "nearest_atoms_Å": {"P": [2.71, 2.72, 2.73, 2.76]}, "guest_off_its_site_Å": 0.2, "largest_move_of_a_host_atom_Å": 0.52, "the_cell's_moment_μB": 0, "highest_filled_orbital": {"eV": 1.79, "percent_on_the_guest": 14}, "lowest_empty_orbital": {"eV": 2.7, "percent_on_the_guest": 3}}}}, "DD-RSH-CAM": {"moments_and_shares": "Hirshfeld's and Voronoi's, in our DFT code", "nearest_atoms_of_the_replaced_atom_Å": {"P": [2.37, 2.37, 2.37, 2.37]}, "by_charge": {"+1": {"nearest_atoms_Å": {"P": [2.55, 2.55, 2.55, 2.55]}, "guest_off_its_site_Å": 0.0, "largest_move_of_a_host_atom_Å": 0.18, "the_cell's_moment_μB": 0, "highest_filled_orbital": {"eV": -0.61, "percent_on_the_guest": 1}, "lowest_empty_orbital": {"eV": 2.56, "percent_on_the_guest": 12}}, "0": {"no_atom_moved_in_this_functional": true, "nearest_atoms_Å": {"P": [2.65, 2.65, 2.65, 2.65]}, "guest_off_its_site_Å": 0.02, "largest_move_of_a_host_atom_Å": 0.3, "the_cell's_moment_μB": 1, "moment_on_the_guest_μB": 0.13, "highest_filled_orbital": {"eV": 1.76, "percent_on_the_guest": 15}, "lowest_empty_orbital": {"eV": 2.59, "percent_on_the_guest": 12}}, "-1": {"nearest_atoms_Å": {"P": [2.71, 2.72, 2.74, 2.75]}, "guest_off_its_site_Å": 0.2, "largest_move_of_a_host_atom_Å": 0.52, "the_cell's_moment_μB": 0, "highest_filled_orbital": {"eV": 1.81, "percent_on_the_guest": 14}, "lowest_empty_orbital": {"eV": 2.87, "percent_on_the_guest": 3}}}}}, "structure": {"host": {"relaxed_in": "r²SCAN", "relaxed_by": "our DFT code", "cell": {"a": 5.473}, "sites": [["Ga", "1a", 0, 0, 0], ["Al", "3c", 0, 0.5, 0.5], ["P", "4e", 0.2502, 0.2502, 0.2502]], "starting_structure": "an ordered model of a disordered alloy, made by putting other elements into a structure from the Materials Project or the Crystallography Open Database and relaxing it with the learned potential PET-OMat"}, "defect_in_r²SCAN": {"supercell_vectors_Å": [[-5.473, -5.473, 5.473], [-5.473, 5.473, 5.473], [-5.473, 0.0, -10.945]], "the_16_nearest_atoms_from_the_guest_by_charge_Å": {"+1": [["P", 1.49, -1.49, -1.49], ["P", -1.49, 1.5, -1.49], ["P", 1.49, 1.5, 1.49], ["P", -1.49, -1.48, 1.5], ["Al", 2.78, -2.77, 0.03], ["Al", -2.78, -2.76, -0.02], ["Al", 2.78, 0.04, -2.77], ["Ga", -0.03, -2.77, -2.78], ["Al", -2.78, 0.04, 2.78], ["Ga", 0.03, -2.77, 2.79], ["Al", -2.78, -0.01, -2.78], ["Al", 2.78, -0.01, 2.79], ["Al", 2.78, 2.79, -0.01], ["Al", -2.78, 2.79, 0.02], ["Ga", 0.01, 2.8, -2.78], ["Ga", -0.01, 2.8, 2.79]], "0, not settled": [["P", 1.52, -1.53, -1.52], ["P", -1.53, 1.53, -1.52], ["P", -1.53, -1.53, 1.53], ["P", 1.53, 1.53, 1.53], ["Al", 2.77, 0.01, -2.76], ["Al", -2.78, 0.01, 2.77], ["Al", 2.78, -2.78, 0.0], ["Al", -2.78, 0.01, -2.78], ["Al", -2.78, -2.78, 0.0], ["Al", 2.78, 0.01, 2.79], ["Ga", 0.0, -2.78, -2.79], ["Ga", 0.0, -2.78, 2.79], ["Ga", -0.01, 2.79, -2.78], ["Al", -2.78, 2.8, -0.01], ["Al", 2.78, 2.8, 0.01], ["Ga", 0.01, 2.79, 2.78]]}}}, "notes": {"on all the methods": ["Charges from +1 to −1 were calculated, in a supercell of 48 atoms whose images lie 9.5 Å apart. There, at one mean-value k-point, away from Γ, VASP relaxed 22 defect structures with PBEsol, and then, with r²SCAN, the best at each charge that the defect held. A relaxation stops, often at its first step in the second functional, once it is predicted to gain under 4 meV more in the first or 8 meV in the second (16 after its first step), and that gain is counted. One that runs out of steps may have up to 50 meV left. The size correction (after Kumagai and Oba) uses a static permittivity of 10.0. Of the structures in PBEsol, 12 began from random distortions, at charges of +1, 0 and −1. Where PBEsol left other forms near the best there, the lowest few were relaxed in r²SCAN too. That stage found no clearly lower state that is counted.", "Spin–orbit coupling is left out, and could move a level in the 6p shell of Pb by half an eV or more, though hardly one in its 6s shell.", "Only the nearest neighbours are listed, so longer bonds may be left out.", "Every value leaves out spin–orbit coupling, which in r²SCAN narrows the host's gap by 0.02 eV (1%).", "The host was relaxed with its symmetry kept. On a coarser k-mesh that both codes took, VASP's gap with the supercell's PAW files differs from our DFT code's in HSE06 by +0.003 eV (+0.1%), and in DD-RSH-CAM by +0.009 eV (+0.4%).", "DD-RSH-CAM's share of exact exchange comes from the electronic permittivity in r²SCAN, and wasn't made self-consistent. Fitted to the screening in the random-phase approximation on r²SCAN's bands, its inverse range is 1.24 Å⁻¹.", "The search can still miss a lower structure. In 91 settled defects of a random sample, twelve further random starting structures at each charge that they held lowered the least energy at some Fermi level by over 0.1 eV in 11, in r²SCAN's first supercell. The median of those falls was 0.4 eV (17% of the gap), and the largest 1.9 eV. Counting unstable charges too, 27 of 424 states fell by over 0.1 eV. This record's values include no such further random structures.", "To scale any error here, 0.1 eV is 4.3% of this crystal's gap in HSE06. The tests and other runs of ours that the methods' notes cite mostly used earlier builds of the programs."], "on r²SCAN": ["Aligned by the mean electrostatic potential, HSE06's valence-band top lies 0.29 eV below r²SCAN's, and its conduction-band bottom 0.08 eV above r²SCAN's, whose gap is 1.94 eV with the supercell's settings. Unless it is said below, a deep level stays put while those edges move, so its depth changes by that edge's shift.", "With r²SCAN, VASP also relaxed the states that are stable or nearly so in a larger supercell, of 96 atoms whose images lie 13.4 Å apart, and corrected them likewise. That changed their energies by −0.03 eV at +1, −0.02 eV at 0, −0.03 eV at 0 with the electron trapped and −0.01 eV at −1. The results include those changes, while the structures and the relaxation that follows a capture are the first cell's. Any other charge takes the change of the nearest one that was repeated without a trapped carrier. Counting from the valence-band top, the first cell alone gave (+1/0) at 1.63 eV. Not all of that is settled.", "It isn't known whether the defect can turn negative.", "At a charge of +1, it has 4 P at 2.58 Å, where Al had 4 P at 2.37 Å. At a charge of 0 the defect has the localised electron. 28% of its orbital is on one Pb, with 53% in all on four P nearby. The Pb's 4 bonds to P, of 2.58 Å, lengthen by 0.06 Å.", "These energies put the crystal 3 meV per atom above its competing phases of other formulas, which is within the functional's error, so it is taken as level with them, which narrows the chemical potentials' range or fixes them.", "The following capture's numbers are only for information, and aren't settled, since the energy of one of its two charges isn't. At a charge of 0 the defect can capture a hole from the valence-band top, which frees 1.63 eV. The atoms then move, by 1.0 amu^½ Å in mass-weighted distance, and give 0.22 eV to phonons, so the emission peaks at 1.41 eV. Of that relaxation, 0.06 eV is the correction for the cell's size, mostly for the ions' polarisation beyond it. The motion and its forces are only those within the cell. By the forces that set off that motion, the phonons' mean energy is 40 meV, and so the Huang–Rhys factor is 5.6. That makes the band 0.22 eV wide at half its height in the cold, and 0.28 eV at 300 K. The two states' parabolas cross 2.2 eV up, which is the classical barrier to capture without light. Any error in HSE06's gap passes into these energies.", "At a charge of 0 the electron is loosely trapped. In our tests such ones came out up to 1.1 eV deeper than in HSE06, so that charge's energy and levels aren't settled.", "These numbers aren't settled, and are only for information. With the Fermi level at the valence-band top, the formation energy came out at 1.37 eV at a charge of 0. A localised carrier's energy is from an orbital of the distorted cell without it, and moves with its band edge from r²SCAN to HSE06. Counted from the valence-band top, the runs put the level (+1/0) at 1.63 eV.", "With the Fermi level less than 0.26 eV above the valence-band top its energy is below zero, so it would form until it had pushed the Fermi level back.", "The chemical potentials rest on energies at 0 K in r²SCAN, by our DFT code, of the elements, the host and any competing phases, each relaxed within its symmetry and searched for lower magnetic states in small cells. Those phases were picked from lists of known and predicted crystals by earlier calculations and learned potentials' estimates, so one may have been missed. Unmeasured cells that seem to be only the host with a little of the guest weren't counted.", "The potentials depend on a compound of which our lists have no measured structure. If it isn't really so stable, the defect would usually cost less."], "on HSE06": ["Our DFT code then relaxed the perfect cell and four of the defect's structures in HSE06, on the same lattice. The perfect cell's atoms hardly moved. The valence-band top and the gap of 2.31 eV are HSE06's by our DFT code for the crystal's own cell, whose atoms were relaxed likewise, but on a k-mesh and with its symmetry kept. That hardly changed the gap.", "At each structure's end our DFT code searched for a lower electronic state, with the net spin free. The atoms were held in that search, so it can miss a state that is lower only once they have moved. For the states that count it found none more than 0.03 eV lower.", "With r²SCAN, VASP also relaxed the states that are stable or nearly so in a larger supercell, of 96 atoms whose images lie 13.4 Å apart, and corrected them likewise. That changed their energies by −0.03 eV at +1, −0.03 eV at 0 and −0.01 eV at −1. HSE06 wasn't run in that cell, and its energies at those charges are given the same changes. Any other charge takes the change of the nearest one that was repeated without a trapped carrier. Where its own electron is spread and not trapped, that state takes the change of the one without it.", "As the Fermi level rises through the gap, the defect's charge goes from +1 to 0, then −1. (+1/0) lies 1.88 eV above the valence-band top and 0.42 eV below the conduction-band bottom. (0/−1) lies 2.26 eV above the valence-band top and 0.04 eV below the conduction-band bottom.", "Counting from the valence-band top, the study from r²SCAN's energies, in the same gap, has (+1/0) at 1.63 eV. That study's energy at a charge of 0 isn't plain r²SCAN's, whose self-interaction tends to spread a carrier. The trapped electron's energy is taken from its orbital, as calculated in the same structure without that carrier. Not all of that study's levels are settled.", "At a charge of +1, it has 4 P at 2.56 Å, where Al had 4 P at 2.37 Å. At a charge of 0, with one unpaired electron and 67% of the atoms' spin on four P and one Pb, it has 4 P at 2.65 Å, where Al had 4 P at 2.37 Å. At a charge of −1, it has 4 P at 2.71 to 2.76 Å, where Al had 4 P at 2.37 Å.", "The defect's own relaxation in HSE06 gained 0.01 eV at +1, 0.00 eV at 0 and 0.00 eV at −1. With self-interaction taken out, the study in r²SCAN traps an electron 0.67 eV from the conduction-band bottom, at a charge of 0. Methods can differ by half an eV or more on such a carrier, even on one structure.", "At a charge of 0 the defect can capture a hole from the valence-band top, which frees 1.88 eV. The atoms then move, by 1.2 amu^½ Å in mass-weighted distance, and give 0.26 eV to phonons, so the emission peaks at 1.62 eV. Of that relaxation, 0.06 eV is the correction for the cell's size, mostly for the ions' polarisation beyond it. The motion and its forces are only those within the cell. By the forces that set off that motion, the phonons' mean energy is 40 meV, and so the Huang–Rhys factor is 6.5. That makes the band 0.24 eV wide at half its height in the cold, and 0.30 eV at 300 K. The two states' parabolas cross 2.5 eV up, which is the classical barrier to capture without light. Any error in HSE06's gap passes into these energies. Stiff modes rule the phonons' mean energy, so the Huang–Rhys factor is a lower bound. This hybrid's light, as it's calculated here, wasn't checked against measurement.", "No starting structure put a second electron into the first one's distortion, so a state with two may lie lower than any here, which would deepen its level or add one.", "The level (0/−1) lies so near the conduction-band bottom that the charge −1 may not be stable."], "on DD-RSH-CAM": ["Our DFT code then relaxed the perfect cell and four of the defect's structures in DD-RSH-CAM, on the same lattice. The perfect cell's atoms moved by up to 0.01 Å, which gained 0.01 eV, and the defect's structures were given the same moves beforehand. The valence-band top and the gap of 2.46 eV are DD-RSH-CAM's by our DFT code for the crystal's own cell, whose atoms were relaxed likewise, but on a k-mesh and with its symmetry kept. That widened the gap by 0.01 eV. DD-RSH-CAM's share of exact exchange falls from 100% at short range to 13% at long range, which is the inverse of the crystal's electronic permittivity, and is half way between at 0.4 Å.", "At each structure's end our DFT code searched for a lower electronic state, with the net spin free. The atoms were held in that search, so it can miss a state that is lower only once they have moved. For the states that count it found none more than 0.03 eV lower.", "With r²SCAN, VASP also relaxed the states that are stable or nearly so in a larger supercell, of 96 atoms whose images lie 13.4 Å apart, and corrected them likewise. That changed their energies by −0.03 eV at +1, −0.03 eV at 0 and −0.01 eV at −1. DD-RSH-CAM wasn't run in that cell, and its energies at those charges are given the same changes. Any other charge takes the change of the nearest one that was repeated without a trapped carrier. Where its own electron is spread and not trapped, that state takes the change of the one without it.", "As the Fermi level rises through the gap, the defect's charge goes from +1 to 0, then −1. (+1/0) lies 2.02 eV above the valence-band top and 0.44 eV below the conduction-band bottom. (0/−1) lies 2.39 eV above the valence-band top and 0.07 eV below the conduction-band bottom.", "Counting from the valence-band top, the study from r²SCAN's energies, in HSE06's gap of 2.3 eV, has (+1/0) at 1.63 eV. That puts (+1/0) 0.67 eV below HSE06's conduction-band bottom. That study's energy at a charge of 0 isn't plain r²SCAN's, whose self-interaction tends to spread a carrier. The trapped electron's energy is taken from its orbital, as calculated in the same structure without that carrier. Not all of that study's levels are settled.", "At a charge of +1, it has 4 P at 2.55 Å, where Al had 4 P at 2.37 Å. At a charge of 0, with one unpaired electron and 65% of the atoms' spin on four P and one Pb, it has 4 P at 2.65 Å, where Al had 4 P at 2.37 Å. At a charge of −1, it has 4 P at 2.71 to 2.75 Å, where Al had 4 P at 2.37 Å.", "The defect's own relaxation in DD-RSH-CAM gained 0.01 eV at +1, 0.00 eV at 0 and 0.00 eV at −1. With self-interaction taken out, the study in r²SCAN traps an electron 0.67 eV from the conduction-band bottom, at a charge of 0. Methods can differ by half an eV or more on such a carrier, even on one structure.", "At a charge of 0 the defect can capture a hole from the valence-band top, which frees 2.02 eV. The atoms then move, by 1.3 amu^½ Å in mass-weighted distance, and give 0.25 eV to phonons, so the emission peaks at 1.77 eV. Of that relaxation, 0.05 eV is the correction for the cell's size, mostly for the ions' polarisation beyond it. The motion and its forces are only those within the cell. By the forces that set off that motion, the phonons' mean energy is 39 meV, and so the Huang–Rhys factor is 6.4. That makes the band 0.23 eV wide at half its height in the cold, and 0.29 eV at 300 K. The two states' parabolas cross 3.1 eV up, which is the classical barrier to capture without light. Any error in DD-RSH-CAM's gap passes into these energies. Stiff modes rule the phonons' mean energy, so the Huang–Rhys factor is a lower bound. This hybrid's light, as it's calculated here, wasn't checked against measurement.", "No starting structure put a second electron into the first one's distortion, so a state with two may lie lower than any here, which would deepen its level or add one.", "The level (0/−1) lies so near the conduction-band bottom that the charge −1 may not be stable."]}, "run_times": ["HSE06 single point, with a search for lower states, in our DFT code, 2 runs (48 atoms): 27 to 61 s each on 8 vCPUs (AMD EPYC).", "HSE06 relaxation, with a search for lower states, in our DFT code, 5 runs (48 atoms): 26 to 497 s each on 8 vCPUs (AMD EPYC, Intel Xeon).", "HSE06 band edges of the host in our DFT code (8 atoms): 6 s on 16 vCPUs (AMD EPYC).", "HSE06 relaxation of the host's own cell in our DFT code (8 atoms): 13 s on 8 vCPUs (AMD EPYC).", "HSE06 band edges of the host in our DFT code (8 atoms): 11 s on 8 vCPUs (AMD EPYC).", "DD-RSH-CAM single point, with a search for lower states, in our DFT code, 2 runs (48 atoms): 36 to 70 s each on 8 vCPUs (AMD EPYC).", "DD-RSH-CAM relaxation, with a search for lower states, in our DFT code, 5 runs (48 atoms): 40 to 405 s each on 8 vCPUs (AMD EPYC, Intel Xeon).", "DD-RSH-CAM band edges of the host in our DFT code (8 atoms): 5 s on 16 vCPUs (AMD EPYC).", "DD-RSH-CAM relaxation of the host's own cell in our DFT code (8 atoms): 17 s on 8 vCPUs (AMD EPYC).", "DD-RSH-CAM band edges of the host in our DFT code (8 atoms): 25 s on 8 vCPUs (Intel Xeon).", "HSE06 single point of a reference in our DFT code, 2 runs (1 atoms): 11 to 15 s each on 8 vCPUs (AMD EPYC).", "r²SCAN single point, with a search for lower states, in our DFT code, 3 runs (48 atoms): 19 to 26 s each on 8 vCPUs (AMD EPYC).", "r²SCAN single point of a reference in our DFT code, 2 runs (1 atoms): 6 to 7 s each on 8 vCPUs (AMD EPYC, Intel Xeon)."]}